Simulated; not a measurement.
{"property": "core-level binding energies and their shifts (XPS)", "surface": "bare β-Si₃N₄(0001)", "species": "H2S (hydrogen sulfide), adsorbed whole. Its S is bonded to 1 Si of the surface.", "structure_from": "r²SCAN+rVV10 in our DFT code relaxed it, after a search with a learned potential. It's the lowest structure found in which the adsorbate stays whole, but the search also met a lower product of a reaction. In that functional it lies at -1.53 eV from the clean slab and the free adsorbate.", "series": ["Core levels after adsorption of the hydrides of Si, P, S and Cl on bare β-Si₃N₄(0001), changing the element", "Core levels after adsorption of H2S on β-Si₃N₄(0001), changing how the surface is ended"], "slab": "The slab was cut from the bulk crystal, with five atomic planes. Its lowest layers are held at the bulk's places, and their cut bonds are capped with H. Its top was annealed with the learned potential PET-MAD-S 1.6, and r²SCAN+rVV10 then chose among several forms. Here its cell has 45 Si, 60 N, 20 H and S in all, on 1.50 nm², which makes 0.67 of the added species per nm². This is the cleaved face, whose threefold Si and twofold N atoms have states in the gap. The crystal's own narrow channels run straight through the slab, to its held back. The clean face is metastable, as a rearranged form of a slab of 123 atoms lies about 1.5 eV lower in r²SCAN+rVV10.", "definition": "A binding energy is the energy that takes one electron out of that atom's core shell, with the other electrons relaxed and the nuclei held, as in the main line of an X-ray photoelectron spectrum (XPS). It counts from the clean face's vacuum level, with the substrate's own lines held where they are on the clean face, as spectra are aligned in practice. A measured spectrum counts from the sample's Fermi level, and so lies several eV lower, so it's the distances between the lines here, the substrate's included, that compare with one. A shift is this line less the other, so that a positive one is a higher binding energy. Its initial-state part is the change in the depth of the shell's Kohn–Sham level without a hole, and its final-state part is the rest, which is negative where the hole is better screened. Satellites, multiplets and vibrations are left out.", "method": "Plane-wave PAW DFT in VASP 6.6.1, in r²SCAN, HSE06 and PBEsol, all on that one structure, with a cutoff of 450 eV, real-space projectors, Gaussian smearing of 0.05 eV, the Γ point, and the Coulomb kernel cut off across the vacuum. The PAW files are Si_GW, N_GW, H and S_GW. Each energy is the difference of two self-consistent total energies, with and without the hole (ΔSCF). The hole is spherical and has no spin, and the rest of the core is frozen. The runs have no spin. The electron leaves the slab. Our own classical correction turns the thin slab, with a hole in every cell, into a thick solid with one hole. It treats the hole as a charge in a layered dielectric (after Komsa and Pasquarello, Phys. Rev. Lett. 110, 095505, 2013), whose permittivity is the slab's own answer to a field in r²SCAN. With a hole the bands' fillings are held, with few or no empty bands, so VASP's warnings of too few bands and of their order are expected. The energy is minimised until a step gains under 3 meV, or for at most 16 steps (twice, if those still gain over 30), in PBEsol from the ground state's orbitals, and then in each other functional from the last one's. That aims at the state which grows out of the ground state, though where the hole pulls an empty level down, electrons can drift into it. Charges are Bader's, from critic2, and count the hole's own. They're only a rough guide to a shift, since a hole makes its atom's basin swell, and the border between two atoms of one element moves easily. So a species' gain of Bader electrons overstates what the hole draws from the slab, most of all where its atom is bonded to the surface. A bond here is a distance within about 0.4 Å of the sum of two covalent radii.", "scale": "The calculation gives only differences, so each functional is made to match one measured line of each element, which no shift depends on: S 2p3/2 at 170.2 eV in H2S gas (as given by Jolly, 1980); Si 2p3/2 at 107.1 eV in SiH4 gas (our estimate from the 107.3 eV that Ozaki et al., 2016 give for Si 2p, which we take for the doublet's centre); N 1s at 405.52 eV in NH3 gas (as given by Jana and Herbert, 2023).", "known_errors": "Our lab check was on OH, water and small molecules on oxides, half of them on TiO₂. r²SCAN missed 14 measured shifts between two lines of one element in one sample by 0.30 eV on average, or 11% of their mean size (HSE06 by 0.31 eV and PBEsol by 0.29 eV), and by 1.1 at most, and had the right sign in 14 of the 14 of 0.2 eV or more. It missed 4 distances between lines of unlike elements by 0.34 eV on average, or 0.16% (HSE06 by 0.26 eV and PBEsol by 0.53 eV), and by 0.5 at most. That met our own marks. It had no case like this one, with such a species on this sort of substrate, so these values' errors may be larger. On the molecules by which we chose the PAW files, r²SCAN's shifts differed on average from those of all-electron PySCF, whose whole core relaxes, by 0.29 eV for S (6%; 6 molecules; 0.05 eV in the final-state part alone), 0.18 eV for Si (7%; 6 molecules; 0.11 eV in the final-state part alone) and 0.04 eV for N (1%; 8 molecules; 0.02 eV in the final-state part alone). In tests on a few insulators and semiconductors, a line moved by 0.03 eV on average and 0.16 at most with the holes twice as far apart, at the same coverage (21 holes, in PBEsol); by 0.03 eV on average and 0.10 at most with a thicker slab (9 holes, in PBEsol); by 0.01 eV on average and 0.08 at most with a finer k-mesh (15 holes, in PBEsol); by 0.03 eV on average and 0.13 at most with a cutoff of 600 eV and exact projectors (9 holes, in r²SCAN). Between our thin slabs of one compound, the distance of the substrate's own lines from each other varies by up to about 0.4 eV (0.7 in SrTiO₃). No shift of a surface species from a free molecule was checked against measurements, and such a one also has the error of the face's vacuum level. The lines are for this coverage, and include the field of the species in the other cells. In three PBEsol tests outside metals, a quarter of the coverage moved a line by 0.14 to 0.37 eV, or 14 to 27% of the species' change to the vacuum level. A line also depends on its structure: bonds 0.02 Å shorter moved one molecule's Hf 4f by 0.22 eV.", "substrate": {"about": "Its own lines are of a hole on one atom near the clean slab's middle, which is only 3 Å under its outermost atoms, moved by their initial-state shifts to the mean of that element's atoms there.", "binding_energy_eV": {"Si 2p3/2": {"r²SCAN": 106.81, "HSE06": 106.81, "PBEsol": 106.73}, "N 1s": {"r²SCAN": 402.64, "HSE06": 402.66, "PBEsol": 402.81}}, "standard_deviation_of_those_atoms'_levels_in_r²SCAN_eV": {"Si": 0.15, "N": 0.25}, "electronic_permittivity_in_the_slab's_middle_in_r²SCAN": 4.3, "change_of_the_vacuum_level_from_the_clean_face's_in_r²SCAN_eV": -0.69}, "lines": [{"line": "S 2p3/2", "atom": "S1", "which_is": "S in H2S, bonded to 2 H, and to Si of the surface", "atoms_like_it_with_itself": 1, "bond_lengths_ang": {"H": [1.35, 1.36], "surface Si": [2.31]}, "height_over_the_clean_face's_outermost_heavy_atom_ang": 1.5, "binding_energy_eV": {"r²SCAN": 170.93, "HSE06": 171.0, "PBEsol": 170.8}, "shifts": [{"from": "free H2S's S bonded to 2 H", "eV": {"r²SCAN": 0.73, "HSE06": 0.8, "PBEsol": 0.6}, "initial-state_part_in_r²SCAN_eV": 2.76, "final-state_part_in_r²SCAN_eV": -2.03}], "in_r²SCAN": {"bader_charge_without_and_with_the_hole_e": [0.01, -0.11], "species'_gain_of_bader_electrons_with_the_hole": 0.33, "correction_for_the_hole's_images_already_included_eV": 2.04}}, {"line": "Si 2p3/2", "atom": "Si2", "which_is": "surface Si bonded to 3 N, and to S of the species", "atoms_like_it_with_itself": 1, "bond_lengths_ang": {"N": [1.62, 1.73, 1.79], "species S": [2.31]}, "height_over_the_clean_face's_outermost_heavy_atom_ang": -0.3, "binding_energy_eV": {"r²SCAN": 107.01, "HSE06": 107.07, "PBEsol": 106.93}, "shifts": [{"from": "the substrate's own line", "eV": {"r²SCAN": 0.2, "HSE06": 0.26, "PBEsol": 0.21}, "initial-state_part_in_r²SCAN_eV": 0.26, "final-state_part_in_r²SCAN_eV": -0.06}], "in_r²SCAN": {"bader_charge_without_and_with_the_hole_e": [2.96, 2.66], "correction_for_the_hole's_images_already_included_eV": 1.86}}], "agreement_of_the_functionals": {"shifts_whose_sign_they_agree_on": 2, "shifts_whose_sign_they_disagree_on": 0, "their_mean_span": "0.13 eV, or 28% of the shifts' mean size"}, "clean_face's_top_atoms'_binding_energies_in_r²SCAN_eV": ["Si bonded to 3 N, 0.5 Å deep: 107.24", "Si bonded to 4 N, 1.6 Å deep: 106.64"], "structure": {"about": "In Å, with z along the outward normal. The atoms with lines are numbered, and the rest of the species and the slab's nearest atoms follow.", "cell_ang": [[13.158, 0.0, 0.0], [-6.579, 11.395, 0.0], [0.0, 0.0, 20.0]], "atoms": ["S1 0.00 0.00 0.00", "Si2 -0.87 1.14 -1.82", "H -0.30 1.05 0.81", "H -1.17 -0.61 0.27", "N -2.48 1.24 -1.73", "N -0.22 0.34 -3.21", "N -0.05 2.71 -1.52", "N -0.05 -2.08 -1.74", "Si -3.39 1.33 -3.12", "Si -0.75 1.11 -4.67", "Si 1.61 2.69 -1.98", "Si -0.85 4.16 -1.99", "Si 0.44 -1.27 -3.15", "N 2.40 1.32 -1.72", "N -2.47 1.27 -4.65", "N -0.04 2.71 -4.65", "N -2.00 4.03 -3.23"]}, "run_times": ["the ground state of a slab in VASP, in PBEsol and then r²SCAN and then HSE06, with its answer to a field (126 atoms): 1,077 s on 16 vCPUs (AMD EPYC).", "a core hole of a slab in VASP, in PBEsol and then r²SCAN and then HSE06, 2 runs (126 atoms): 604 to 692 s each on 16 vCPUs (Intel Xeon)."]}